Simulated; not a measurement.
{"formula": "NiFeS4", "space_group": "P2_1/c", "property": "lattice thermal conductivity", "of": {"temperature_K": 600}, "method": {"name": "the phonons' Boltzmann equation with three-phonon, four-phonon and isotope scattering but none by spins, and wave-like tunnelling between branches, on forces from r²SCAN", "program": "The DFT code, phono3py 4.13 and FourPhonon 1.3, with our own scripts for the force constants", "known_error": "In our test of r²SCAN near 300 K on 44 crystals that are bonded in three dimensions, it lay typically 13% above single crystals' measured values and 50% above polycrystals', and one in ten was off by a factor of 2. None of those was a metal or a magnet, or held hydrogen."}, "notes": ["The crystal is taken as perfectly ordered, and any mixing of its elements on one kind of site, as in a solid solution, would usually lower the conductivity, and greatly if their masses differ widely.", "The conductivity is a mean over directions, for the perfect lattice as it is at 0 K, whether or not that survives to this temperature.", "The force constants were fitted to the forces in 118 randomly displaced supercells, with Born charges found by perturbation theory with PBEsol+U, on the crystal as relaxed in that, with a U of 3.5 eV on Fe and 6.2 eV on Ni.", "The forces are those of the antiferromagnetic state that was calculated, at 0 K. Heat that the spins carry is left out, and so is their scattering of phonons. That scattering would lower the lattice's part, above all where the spins are disordered. In our test at 300 K, MnF₂, MnO and MnTe, and NiO and Fe₂O₃ with a U, came out at 0.7 to 1.4 times their measured conductivities, but Cr₂O₃ at 3.4 times.", "The strongest bonds set the cubic forces' share, which says little of a loosely held atom.", "The carriers' medians are weighted by the heat that each mode carries, and that of the free path needn't be the product of the other two. These medians follow whichever modes still carry the heat, so more scattering can raise them.", "Branches are counted from the lowest at each wavevector.", "The phonons' mesh has 729 wavevectors, and a listed mode's share of the heat is that of all its equivalent wavevectors together. The modes nearest Γ also stand for the longer waves that the mesh misses, so their shares, and those of the lowest frequencies, depend on the mesh.", "Tunnelling between branches is in the conductivity, and is left out of the shares of the heat and of the medians.", "An element's sites are numbered in the order in which the structure lists them.", "The heat capacity and the diffusivity too are the vibrations' alone.", "Wavevectors q are in the reciprocal axes of the conventional cell.", "The remaining notes are on the crystal's structure and ground state.", "r²SCAN's large moments can open a gap in a chalcogenide or pnictide of Fe, Co or Ni that is really a metal, as FeSe is, though a real gap may also be over twice as wide.", "r²SCAN can choose the wrong magnetic order, or give one to a crystal that really has none."], "structure": {"cell": {"a": 5.556, "b": 5.537, "c": 5.532, "beta": 89.83}, "sites": [["Ni", "2a", 0, 0, 0], ["Fe", "2d", 0.5, 0, 0.5], ["S", "4e", 0.1187, 0.1037, 0.6039], ["S", "4e", 0.4001, 0.6173, 0.6176]], "relaxed_in": "r²SCAN", "starting_structure": "a calculated one from the Materials Project"}, "values": {"conductivity_W_per_m_K": 8.2, "conductivity_by_axis_W_per_m_K": {"a": 8.0, "b": 8.4, "c": 8.4}, "isotopically_pure_conductivity_W_per_m_K": 8.4, "conductivity_in_100_nm_grains_W_per_m_K": 6.3, "conductivity_by_axis_within_one_100_nm_grain_W_per_m_K": {"a": 6.2, "b": 6.5, "c": 6.4}, "frequency_below_which_heat_is_carried_in_100_nm_grains_cm-1": {"50%": 129, "90%": 265}, "percent_of_heat_by_the_lowest_three_branches_in_100_nm_grains": 63, "lattice_thermal_diffusivity_mm2_per_s": 2.9, "isochoric_heat_capacity_MJ_per_m3_K": 2.8, "heat_carriers": {"median_free_path_nm": 20, "median_speed_km_per_s": 3.9, "median_lifetime_ps": 5.1, "percent_of_heat_capacity_that_carries_half_the_heat": 1.9}, "frequency_below_which_heat_is_carried_cm-1": {"50%": 112, "90%": 257}, "percent_of_heat_by_frequency_cm-1": {"0 to 50": 12, "50 to 100": 30, "100 to 150": 27, "150 to 200": 9, "200 to 250": 10, "250 to 300": 10, "over 300": 2}, "percent_of_heat_by_branch": {"1": 29, "2": 21, "3": 20, "4": 3, "5": 1, "6": 1, "7 to 36": 26}, "modes_that_carry_the_most_heat": [{"branch": 3, "at": "q = (0, 1/9, 1/9)", "equivalent_wavevectors": 4, "frequency_cm-1": 68, "speed_km_per_s": 6.9, "lifetime_ps": 11, "percent_of_heat": 1.4}, {"branch": 3, "at": "q = (1/9, 1/9, 0)", "equivalent_wavevectors": 4, "frequency_cm-1": 66, "speed_km_per_s": 6.7, "lifetime_ps": 11, "percent_of_heat": 1.3}, {"branch": 1, "at": "q = (0, 1/9, 0)", "equivalent_wavevectors": 2, "frequency_cm-1": 29, "speed_km_per_s": 4.2, "lifetime_ps": 46, "percent_of_heat": 1.3}, {"branch": 3, "at": "q = (1/9, 1/9, 1/9)", "equivalent_wavevectors": 4, "frequency_cm-1": 79, "speed_km_per_s": 6.5, "lifetime_ps": 13, "percent_of_heat": 1.2}, {"branch": 1, "at": "q = (1/9, 1/9, 0)", "equivalent_wavevectors": 4, "frequency_cm-1": 40, "speed_km_per_s": 4.2, "lifetime_ps": 26, "percent_of_heat": 1.2}, {"branch": 2, "at": "q = (1/9, 0, 0)", "equivalent_wavevectors": 2, "frequency_cm-1": 29, "speed_km_per_s": 4.3, "lifetime_ps": 42, "percent_of_heat": 1.1}, {"branch": 1, "at": "q = (0, 1/9, 1/9)", "equivalent_wavevectors": 4, "frequency_cm-1": 41, "speed_km_per_s": 4.2, "lifetime_ps": 24, "percent_of_heat": 1.1}, {"branch": 1, "at": "q = (0, 0, 1/9)", "equivalent_wavevectors": 2, "frequency_cm-1": 29, "speed_km_per_s": 4.3, "lifetime_ps": 40, "percent_of_heat": 1.1}], "heat_capacity_weighted_anharmonic_linewidth_percent_of_frequency": 1.3, "cubic_forces_at_classical_thermal_displacements_percent_of_harmonic": 17, "four_phonon_percent_of_heat_carrying_phonons_scattering": 10, "tunnelling_percent_of_conductivity": 3}, "ground_state": {"method": "r²SCAN", "program": "dft", "energy_above_hull_meV_per_atom": 14, "magnetic_order": "antiferromagnetic"}, "notes_on_the_results": {"notes": ["The conductivity would be 13% higher without four-phonon scattering, and 1% higher in the relaxation-time approximation.", "Our own correction for the longest sound waves, which phono3py's mesh samples poorly, gives 9% of the conductivity.", "The grains' walls are taken to scatter every phonon. The conductivity in grains includes 0.25 W/(m K) of tunnelling, which was calculated again with the walls' scattering added to the modes' widths. The values by axis within one grain include tunnelling.", "By the fitted force constants, the lowest optical mode at Γ is 160 cm⁻¹, moving the atoms mostly along a, with 86% of its kinetic energy on Ni and 12% on S (11% on S2); and the lowest mode of the waves that double the cell, at q = (1/2, 0, 0), is 116 cm⁻¹, moving the atoms mostly along c, with 62% of its kinetic energy on Ni and 38% on S (37% on S1). A mode can be low because its atoms are heavy, so these shares needn't show which atom is held most loosely.", "A separate calculation of its harmonic spectrum, by frozen waves, found no imaginary mode at its own wavevectors."]}, "run_times": {"this_property": ["Drawing of randomly displaced supercells: 3 s on 4 vCPUs (AMD EPYC).", "r²SCAN single point, 122 runs (spin-polarised): from 12 s (36 atoms, 9 k-points) to 55 s (60 atoms, 12 k-points) on 16 vCPUs, summing to 61 min.", "PBEsol+U single point (12 atoms, 48 k-points, spin-polarised): 11 s on 4 vCPUs (AMD EPYC).", "PBEsol+U single point (12 atoms, 250 k-points, spin-polarised): 15 s on 16 vCPUs (AMD EPYC).", "PBEsol+U relaxation (12 atoms, 48 k-points, spin-polarised, 5 steps): 5 s on 16 vCPUs (AMD EPYC).", "PBEsol+U single point with band energies, 2 runs (12 atoms, 250 k-points, spin-polarised): 18 s (bands at 37 k-points) and 24 s (bands at 195 k-points) on 16 vCPUs (AMD EPYC).", "PBEsol+U DFPT permittivity and Born charges with their ground state (12 atoms, 128 k-points, further k-points of its own for the field's response, spin-polarised): 1.9 min on 16 vCPUs (AMD EPYC).", "phono3py and FourPhonon, phonon Boltzmann transport with three-phonon scattering and randomly sampled four-phonon processes, after a fit of force constants to given forces (12 atoms, 729 three-phonon q-points): 6.0 min on 16 vCPUs (AMD EPYC).", "Together these used 19 vCPU-hours."]}}